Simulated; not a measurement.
{"formula": "Ta4N5", "space_group": "I4/m", "property": "electric field gradients and quadrupole couplings", "method": {"name": "r²SCAN", "program": "dft", "known_error": "In our tests on 74 crystals, 83 quadrupole couplings of various elements lay typically 10% from the measured ones, and within 25% four times in five, though small ones can be far off."}, "notes": ["The gradients are for atoms at rest. Vzz is the tensor's principal value of largest size. A coupling is the size of eQVzz/h, for the isotope's tabulated quadrupole moment Q (Stone, IAEA, INDC(NDS)-0833, 2021). A site's number counts its element's sites in the structure's order.", "Spin–orbit coupling is left out, which can move the gradients at and beside Ta. In our tests it moved some heavy elements' by next to nothing, and Bi's in Bi₂Se₃ by over half."], "caution": "Some of these results are doubtful; see the notes after them.", "structure": {"cell": {"a": 6.866, "c": 4.264}, "sites": [["Ta", "8h", 0.1055, 0.2829, 0], ["N", "2a", 0, 0, 0], ["N", "8h", 0.1915, 0.5918, 0]], "relaxed_in": "r²SCAN", "starting_structure": "a calculated one from the Materials Project"}, "values": {"sites": {"Ta": {"Vzz_1e21_V_per_m2": 2.45, "asymmetry": 0.35, "isotope": "181Ta", "quadrupole_coupling_size_MHz": 188, "highest_NQR_line_MHz": 39.7}, "N1": {"Vzz_1e21_V_per_m2": -0.57, "asymmetry": 0.0, "Vzz_axis": "along c", "isotope": "14N", "quadrupole_coupling_size_MHz": 0.283, "highest_NQR_line_MHz": 0.212}, "N2": {"Vzz_1e21_V_per_m2": 0.53, "asymmetry": 0.73, "Vzz_axis": "at right angles to c (towards a neighbouring Ta)", "isotope": "14N", "quadrupole_coupling_size_MHz": 0.261, "highest_NQR_line_MHz": 0.244}}}, "ground_state": {"method": "r²SCAN", "program": "dft", "energy_above_hull_meV_per_atom": 52, "magnetic_order": "none"}, "notes_on_the_results": {"notes": ["At N2, a coarser mesh of k-points changes the gradient by 7%.", "By Löwdin's projections, N1's p orbital along the axis of Vzz holds 1.40 electrons, and the two across it 1.38 each on average; N2's p orbital along the axis of Vzz holds 1.41 electrons, and the two across it 1.42 each on average. These counts move charge from anions to cations, so they compare only between sites with like neighbours, and to about 0.03 electron. So small an imbalance says little about the gradient.", "At Ta, a coarser mesh of k-points may change the gradient by up to a quarter, or by 0.04 × 10²¹ V/m² where it is small."]}, "run_times": {"this_property": ["r²SCAN single point with electric field gradients, 2 runs (9 atoms): 10 s (2,048 k-points) and 15 s (4,000 k-points) on 16 vCPUs (AMD EPYC).", "r²SCAN single point (9 atoms, 864 k-points): 23 s on 4 vCPUs (AMD EPYC).", "Together these used 8.2 vCPU-minutes."]}}